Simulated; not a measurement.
{"formula": "Mg3Mn4O7", "space_group": "Immm", "property": "refractive index and optical absorption", "method": {"name": "r²SCAN+U by independent particles, moved to HSE06's gap, without excitons, local fields, phonons or spin–orbit coupling", "program": "dft", "known_error": "We have no test on magnets, and in our tests on 54 other crystals with direct gaps over 1.2 eV, it missed the refractive index measured below the gap by 3% on average."}, "notes": ["In a magnet one shift for all transitions is crude, and those within an ion's own shell, which colour many such crystals, are missing.", "The onsets share the error of HSE06's gap. In our tests on eight chalcogenides of divalent manganese, HSE06 missed the measured gap by 0.3 eV on average, and was about 1 eV too narrow in the one oxide.", "The remaining notes are on the crystal's structure and ground state.", "In our tests on oxides of divalent Mn or Ni, the gap in r²SCAN with a U was mostly too narrow, by up to 1.8 eV.", "r²SCAN+U can choose the wrong magnetic order, or give one to a crystal that really has none."], "caution": "Some of these results are doubtful; see the notes after them.", "values": {"refractive_index_at_long_wavelengths": 1.94, "electronic_permittivity": 3.74, "refractive_index_at_589_nm": 1.98, "refractive_index_at_589_nm_by_polarisation": {"along a": 1.97, "along b": 1.98, "along c": 1.98}, "birefringence_at_long_wavelengths": 0.008, "birefringence_at_589_nm": 0.009, "abbe_number": 33, "onset_of_direct_absorption_at_1_per_μm_eV": 4.1, "onset_above_band_gap_eV": 0.78, "onset_of_direct_absorption_at_10_per_μm_eV": 4.93, "direct_absorption_at_589_nm_per_μm": 0, "efficiency_of_an_ideal_solar_cell_0.5_μm_thick_by_direct_absorption_percent": 0.1}, "structure": {"cell": {"a": 3.059, "b": 4.356, "c": 21.646}, "sites": [["Mg", "2a", 0, 0, 0], ["Mg", "4i", 0, 0, 0.1412], ["Mn", "4i", 0, 0, 0.2851], ["Mn", "4i", 0, 0, 0.4286], ["O", "2d", 0.5, 0, 0.5], ["O", "4j", 0.5, 0, 0.0703], ["O", "4j", 0.5, 0, 0.2085], ["O", "4j", 0.5, 0, 0.3565]], "relaxed_in": "r²SCAN+U (U = 1.7 eV on Mn)", "starting_structure": "a calculated one from the Materials Project"}, "ground_state": {"method": "r²SCAN+U", "program": "dft", "energy_above_hull_meV_per_atom": 27, "magnetic_order": "antiferromagnetic"}, "notes_on_the_results": {"notes": ["Every transition is moved up by 0.82 eV, which makes the least direct gap 3.39 eV, as in HSE06. The band gap in HSE06 is 3.32 eV, and without phonons nothing is absorbed between the two.", "The transition across r²SCAN+U's least direct gap is forbidden or nearly so: its Kane energy 2|p|²/m is under 0.01 eV. The first transition at that point whose mean Kane energy is 1 eV or more lies 2.09 eV higher.", "Direct absorption that is under 1 per μm, but can still matter in a thick piece, begins at the least direct gap of 3.39 eV.", "The polarisations' onsets lie close together: their spread, from where one reaches 1 per μm to where all do, is 0.05 eV.", "Up to 10 eV, the mean ε₂, smoothed by 0.1 eV, has peaks of 5.8 at 6.9 eV and 3.7 at 8.7 eV.", "The order of its spins splits polarisations that the given structure makes alike, so the spread of the onsets is unsure, and the birefringence may owe something to that order."]}, "run_times": {"this_property": ["HSE06 single point with band energies (28 atoms, 32 k-points, bands at 3 k-points, spin-polarised): 58 s on 16 vCPUs (AMD EPYC).", "r²SCAN+U single point with independent-particle optics (28 atoms, 162 k-points, 242 bands, k·p interpolation between the k-points, spin-polarised): 3.2 min on 16 vCPUs (AMD EPYC).", "r²SCAN+U single point with independent-particle optics (28 atoms, 162 k-points, 1 k-point for the optics, 80 empty bands, spin-polarised): 43 s on 16 vCPUs (AMD EPYC).", "Together these used 78 vCPU-minutes."]}}